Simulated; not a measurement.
{"formula": "Sr2ScMoO6", "space_group": "C2/m", "property": "refractive index and optical absorption", "method": {"name": "r²SCAN+U by independent particles, moved to HSE06's gap, without excitons, local fields, phonons or spin–orbit coupling", "program": "dft", "known_error": "We have no test on magnets, and in our tests on 54 other crystals with direct gaps over 1.2 eV, it missed the refractive index measured below the gap by 3% on average."}, "notes": ["Those differ slightly, which adds to the error of any difference between the runs, and can by itself fail a check.", "In a magnet one shift for all transitions is crude, and those within an ion's own shell, which colour many such crystals, are missing. Its magnetic order, with its orbitals, has less symmetry than the given structure, and so adds to any difference between polarisations. Domains, or warmth, would average that part out.", "The onsets share the error of HSE06's gap. In our one test on a magnet of a 4d or 5d metal HSE06's gap was about 2 eV wider than the measured one, and in 44 magnetic insulators of 3d metals it missed by 0.7 eV on average.", "The remaining notes are on the crystal's structure and ground state.", "The gap in r²SCAN+U may be too narrow, but a U on Mo or W can also open a gap in a crystal that is really a metal.", "r²SCAN+U can choose the wrong magnetic order, or give one to a crystal that really has none.", "A U can give moments to a compound with one d electron that really has none, as it does the metal SrVO₃, and VO₂, whose ions really pair."], "caution": "Some of these results are doubtful; see the notes after them.", "values": {"refractive_index_at_long_wavelengths": 2.22, "electronic_permittivity": 4.92, "refractive_index_at_589_nm": 2.31, "refractive_index_at_589_nm_by_polarisation": {"at 31° from a": 2.28, "at 28° from b": 2.3, "at 49° from c": 2.35}, "birefringence_at_long_wavelengths": 0.063, "birefringence_at_589_nm": 0.065, "abbe_number": null, "onset_of_direct_absorption_at_1_per_μm_eV": 2.83, "onset_above_band_gap_eV": 1.53, "onset_of_direct_absorption_at_10_per_μm_eV": 3.12, "direct_absorption_at_589_nm_per_μm": 0.64, "efficiency_of_an_ideal_solar_cell_0.5_μm_thick_by_direct_absorption_percent": 14.1}, "structure": {"cell": {"a": 9.751, "b": 5.711, "c": 5.735, "beta": 126.01}, "sites": [["Sr", "4i", 0.2494, 0, 0.7417], ["Sc", "2a", 0, 0, 0], ["Mo", "2d", 0, 0.5, 0.5], ["O", "4i", 0.263, 0, 0.2002], ["O", "8j", 0.0342, 0.2542, 0.289]], "relaxed_in": "r²SCAN+U (U = 2.7 eV on Mo)", "starting_structure": "a calculated one from the Alexandria database"}, "ground_state": {"method": "r²SCAN+U", "program": "dft", "energy_above_hull_meV_per_atom": 0, "magnetic_order": "antiferromagnetic"}, "notes_on_the_results": {"notes": ["Every transition is moved up by 0.37 eV, which makes the least direct gap 1.32 eV, as in HSE06. That is also its band gap, to within 0.02 eV.", "The transition across r²SCAN+U's least direct gap is forbidden or nearly so: its Kane energy 2|p|²/m is under 0.01 eV. No transition at that point up to 3.0 eV higher has a mean Kane energy of 1 eV.", "Direct absorption that is under 1 per μm, but can still matter in a thick piece, begins at the least direct gap of 1.32 eV.", "Some polarisation reaches 1 per μm at 1.57 eV, but from 2.16 to 2.47 eV none does, and only at 3.24 eV do they all. The first polarisation lies at 18° from a and the last perpendicular to the bc plane, 38° apart. In between, the strongest absorption falls back to 0.33 per μm, at 3.04 eV.", "Up to 8 eV, the mean ε₂, smoothed, has peaks of 2.0 at 3.2 eV, 4.5 at 4.9 eV and 4.9 at 6.8 eV.", "Light of 589 nm lies above the direct gap, so the index there is the real part of a complex one, which we haven't tested and which can change fast with the wavelength. The mean index rises by 0.1081 from 656 to 486 nm, for an Abbe number of 12.1, which doesn't count, since the crystal absorbs at or near those wavelengths.", "Sunlight (AM1.5G) offers 35.8 mA/cm² above the band gap of 1.30 eV, of which a film 500 nm thick on a mirror, with no reflection at its front, absorbs 15.6. With only the radiative loss of a perfect absorber with that gap, a film's efficiency would be 14.1%.", "A weaker band lies below the main absorption, and the onset at 1 per μm may be either's.", "HSE06 can hold up moments and open a false gap in a compound of a 4d or 5d metal that is really a metal, as many ruthenates and molybdates are.", "The remaining notes are on the crystal's structure and ground state.", "In its magnetic order, a distortion strains the crystal by up to 0.3% and shifts atoms by up to 0.06 Å, which is averaged out in the structure that is given."]}, "run_times": {"this_property": ["HSE06 single point with band energies (20 atoms, 36 k-points, bands at 9 k-points, spin-polarised): 78 s on 16 vCPUs (AMD EPYC).", "PBEsol+U single point, 2 runs (20 atoms, 12 k-points, spin-polarised): 10 to 11 s each on 4 vCPUs (AMD EPYC).", "PBEsol+U search for the lowest filling of the orbitals (20 atoms, 12 k-points, spin-polarised, light settings): 42 s on 4 vCPUs (AMD EPYC).", "HSE06 single point with band energies (20 atoms, 36 k-points, bands at 9 k-points, spin-polarised): 7.0 min on 16 vCPUs (AMD EPYC).", "r²SCAN+U single point with independent-particle optics, 2 runs (20 atoms, 192 k-points, spin-polarised): 1.9 min (1 k-point for the optics, 66 empty bands) and 32 min (98 empty bands) on 16 vCPUs (AMD EPYC).", "Together these used 11 vCPU-hours."]}}